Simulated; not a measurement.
{"formula": "MgZn2O3", "space_group": "Cc", "property": "Seebeck coefficient against doping and temperature", "of": {"carriers": "electrons"}, "method": {"name": "Boltzmann equation at a constant relaxation time, on HSE06's bands with spin–orbit coupling, as our own script fitted them to its levels and r²SCAN's", "program": "The DFT code and BoltzTraP2 26.3.1", "known_error": "In our only tests with gaps over 1 eV in r²SCAN, on three oxides and TiCoSb, whose gaps reach 2.2 eV, it fell short of all 14 measured coefficients, typically by a third."}, "notes": ["BoltzTraP2 interpolated the bands from 357 k-points that symmetry leaves distinct, and misses further points near the edges by about 2 meV.", "Each mass is that of one parabolic band with as many electrons and the same conductivity or Seebeck coefficient.", "The values without an axis are for grains of all orientations side by side. In so low a symmetry the axes are the conductivity's principal ones, which are found anew at each doping and temperature.", "While one sign of carrier conducts, the coefficient depends on how the relaxation time changes with energy, and not on its length. The second set of values has scattering in proportion to the density of states, which in doped crystals missed measurements by more, nearly always falling short, and sometimes had the wrong sign.", "The highest power factor is sought among the dopings of 10¹⁷ to 10²¹ per cm³ that give the coefficient the carriers' own sign, and leave the Fermi level within 0.5 eV of the gap.", "Doping only moves the Fermi level in the static crystal's bands, which is crude at 10²¹ per cm³. Phonon drag and polarons are left out, and whether the crystal can be so doped or so heated isn't calculated.", "The remaining notes are on the crystal's structure and ground state.", "The gap of an oxide of Zn, Cd, In or tetravalent Sn in r²SCAN is often half the real one."], "caution": "Some of these results are doubtful; see the notes after them.", "values": {"net_doping_per_cm3": [1e+18, 1e+19, 1e+20, 1e+21], "seebeck_coefficient_microvolt_per_K": {"300 K": [-339, -156, -43, null], "600 K": [-429, -236, -83, null], "900 K": [-482, -287, -118, null]}, "seebeck_coefficient_with_scattering_by_density_of_states_microvolt_per_K": {"300 K": [-290, -117, -25, null], "600 K": [-379, -190, -51, null], "900 K": [-431, -238, -78, null]}, "seebeck_coefficient_by_axis_microvolt_per_K": {"best conducting": {"300 K": [-339, -156, -43, null], "600 K": [-429, -236, -83, null], "900 K": [-482, -287, -118, null]}, "second": {"300 K": [-338, -156, -43, null], "600 K": [-428, -236, -83, null], "900 K": [-482, -288, -118, null]}, "third": {"300 K": [-339, -156, -43, null], "600 K": [-429, -236, -83, null], "900 K": [-482, -287, -118, null]}}, "conductivity_over_relaxation_time_1e18_per_ohm_m_s": {"300 K": [0.092, 0.91, 8.4, null], "600 K": [0.089, 0.89, 8.3, null], "900 K": [0.087, 0.86, 8.1, null]}, "conductivity_over_relaxation_time_by_axis_1e18_per_ohm_m_s": {"best conducting": {"300 K": [0.093, 0.92, 8.5, null], "600 K": [0.09, 0.89, 8.3, null], "900 K": [0.087, 0.87, 8.2, null]}, "second": {"300 K": [0.092, 0.91, 8.4, null], "600 K": [0.089, 0.88, 8.2, null], "900 K": [0.086, 0.86, 8.1, null]}, "third": {"300 K": [0.092, 0.91, 8.3, null], "600 K": [0.089, 0.88, 8.2, null], "900 K": [0.086, 0.85, 8.1, null]}}, "fermi_level_above_the_conduction_band_bottom_eV": {"300 K": [-0.03, 0.04, 0.25, null], "600 K": [-0.13, 0.01, 0.24, null], "900 K": [-0.24, -0.05, 0.22, null]}, "conductivity_mass_in_electron_masses": {"300 K": [0.31, 0.31, 0.34, null], "600 K": [0.32, 0.32, 0.34, null], "900 K": [0.33, 0.33, 0.35, null]}, "seebeck_mass_in_electron_masses": {"300 K": [0.3, 0.3, 0.31, null], "600 K": [0.3, 0.3, 0.31, null], "900 K": [0.31, 0.31, 0.32, null]}, "highest_power_factor_over_relaxation_time_1e10_W_per_m_K2_s": {"300 K": 2.3, "600 K": 6.2, "900 K": 11}, "doping_at_that_power_factor_per_cm3": {"300 K": 1e+19, "600 K": 4e+19, "900 K": 8e+19}, "seebeck_coefficient_at_that_power_factor_microvolt_per_K": {"300 K": -130, "600 K": -132, "900 K": -134}, "gap_of_these_bands_eV": 3.25}, "structure": {"cell": {"a": 5.576, "b": 9.65, "c": 5.587, "beta": 109.62}, "sites": [["Mg", "4a", 0, 0.0844, 0], ["Zn", "4a", 0.0005, 0.2495, 0.5022], ["Zn", "4a", 0.0031, 0.4174, 0.0023], ["O", "4a", 0.3742, 0.0837, 0.1265], ["O", "4a", 0.377, 0.25, 0.6264], ["O", "4a", 0.3783, 0.4184, 0.1275]], "relaxed_in": "r²SCAN", "starting_structure": "a calculated one from the Alexandria database"}, "ground_state": {"method": "r²SCAN", "program": "dft", "energy_above_hull_meV_per_atom": 47, "magnetic_order": "none"}, "notes_on_the_results": {"notes": ["The bands are r²SCAN's, corrected by a fit to HSE06's own levels at 46 k-points. Near the edges the fit misses a point that is left out of it by about 3 meV, on average.", "The bands have a gap of 3.25 eV, against a gap of 2.03 eV in r²SCAN with spin–orbit coupling.", "Within 0.3 eV of their bottom, the conduction bands have minima at Γ (one valley).", "A null Seebeck coefficient at one doping is where the Fermi level would lie over 0.5 eV beyond the gap, which wasn't calculated."]}, "run_times": {"this_property": ["r²SCAN+SOC single point with band energies, 7 runs (12 atoms, 4×4×4 k-mesh): from 9 s (bands at 14 k-points) to 27 s (bands at 112 k-points) on 16 vCPUs (AMD EPYC), summing to 1.9 min.", "Gaussian-process model of a hybrid's correction to the bands, 3 runs: 2 to 4 s each on 4 vCPUs (Intel Xeon), summing to 9 s.", "HSE06+SOC single point with band energies, 2 runs (12 atoms, 3×3×3 k-mesh, light settings): 62 s (bands at 16 k-points) and 1.8 min (bands at 20 k-points) on 16 vCPUs (AMD EPYC).", "BoltzTraP2, band interpolation and Boltzmann transport (12 atoms, 16 bands, 357 irreducible k-points): 11 s on 4 vCPUs (Intel Xeon).", "BoltzTraP2, band interpolation and search for valleys (12 atoms, 16 bands, 357 irreducible k-points): 5 s on 4 vCPUs (Intel Xeon).", "Together these used 78 vCPU-minutes."]}}